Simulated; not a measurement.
{"formula": "Mg4Ag4Zn3", "space_group": "I4/mmm", "property": "optical response and colour of a metal", "method": {"name": "r²SCAN", "program": "dft", "known_error": "In our tests on 21 metals, its reflectance near 633 nm missed the measured one by 4 percentage points in the median, but by 19 to 28 in copper, TiN and AuAl₂, and in an earlier test by 38 in VN."}, "notes": ["The spectrum is that of independent particles, without local fields or spin–orbit coupling. The free electrons' damping isn't calculated, but taken as 0.1 eV. The transitions between bands are smeared by 0.1 eV, and their lifetimes, which would smooth peaks and dips, are left out.", "A reflectance is a flat surface's at normal incidence, and the colour is that of its mirror reflection in daylight. They and ε are means over polarisations. The film is free-standing and has that mean ε, and the sunlight is AM1.5G. The sphere is far smaller than the wavelength, and a value for a range is a mean over photon energy. The dip is the lowest clear local minimum from 390 to 750 nm, and its place is only rough.", "r²SCAN puts the filled d bands of Ag too high, so any transitions from them begin too low, in a true metal by some tenths of an eV.", "The lowest plasmon is taken as the first energy at which ε₁ rises through zero with an ε₂ under 2, or under 5 if that zero is sharp. The strongest peak of energy loss can lie far higher. Over 8 eV ε₁ often grazes zero, so the plasmon can be many eV wide, and another zero could have counted. Its energy hasn't been tested against measurement."], "structure": {"cell": {"a": 3.347, "c": 33.645}, "sites": [["Mg", "4e", 0, 0, 0.1822], ["Mg", "4e", 0, 0, 0.4532], ["Ag", "4e", 0, 0, 0.0945], ["Ag", "4e", 0, 0, 0.2739], ["Zn", "2a", 0, 0, 0], ["Zn", "4e", 0, 0, 0.3646]], "relaxed_in": "r²SCAN", "starting_structure": "a calculated one from the Alexandria database"}, "values": {"unscreened_plasma_energy_of_free_electrons_eV": 7.27, "least_unscreened_plasma_energy_over_polarisations_eV": 6.56, "polarisation_of_plasmon_and_onset": "across c", "lowest_plasmon_eV": 9.63, "interband_onset_eV": null, "reflectance_percent": {"450 nm": 73, "550 nm": 76, "633 nm": 73, "650 nm": 73}, "permittivity_at_633_nm": {"ε1": -17, "ε2": 21}, "dip_in_reflectance": {"wavelength_nm": 660, "reflectance_percent": 73}, "interband_ε2": {"0.5 eV": 95, "0.75 eV": 39, "1 eV": 27, "1.25 eV": 24, "1.5 eV": 16, "2 eV": 20, "3 eV": 8.4, "5 eV": 2.2}, "plasmonic_quality_−ε1/ε2_at_633_nm": 0.83, "colour_CIELAB": {"L*": 90, "a*": -3, "b*": 2, "C*": 3}, "sunlight_absorbed_by_an_opaque_piece_percent": 20, "daylight_through_a_10_nm_film_percent": 20, "width_of_hyperbolic_range_eV": 0.0, "absorption_of_a_small_sphere_in_water_um2_per_um3": {"400 to 700 nm": 13, "700 to 1350 nm": 2.8}, "mean_interband_ε2_from_800_to_2500_nm": 33}, "ground_state": {"method": "r²SCAN", "program": "dft", "energy_above_hull_meV_per_atom": 57, "magnetic_order": "none"}, "notes_on_the_results": {"notes": ["The free electrons' plasma energy is 7.27 eV (7.6 across c and 6.6 along c). The plasmon is given for light polarised across c, where the crystal conducts best. With the transitions between bands, the lowest plasmon lies at 9.63 eV, where that polarisation's ε₁ rises through zero and ε₂, with the free electrons' part, is 1.2.", "For light polarised across c, the ε₂ of the transitions between bands is already over 1 at 0.3 eV, the lowest energy that is looked at, so no onset is given. A clear window, in which it stays under 1 just above the plasmon, is looked for only where the plasmon lies under 5 eV.", "The absorption of a small sphere of it in water has no strong, clear peak between 0.5 and 5 eV, but rises to 243 μm² per μm³ by 5 eV. The sphere's plasmon needs ε₁ near −3.5 and a small ε₂.", "The remaining notes are on the crystal's structure and ground state.", "The crystal's relaxation began in space group Immm with 11 atoms in the primitive cell, and ended within 0.03 Å of the higher symmetry of space group I4/mmm."]}, "run_times": {"this_property": ["r²SCAN single point with independent-particle optics (11 atoms, 320 k-points, 160-point k-mesh for the optics, 134 bands, k·p interpolation between the k-points): 1.9 min on 4 vCPUs (AMD EPYC)."]}}